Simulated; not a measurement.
{"material": "Mg on GaSb(110)", "family": "semiconductors under one contact", "design": {"semiconductor": "GaSb", "face": "(110)", "contact": "Mg"}, "name": "Mg on GaSb(110)", "semiconductor": "GaSb", "semiconductor_face": "(110)", "contact": "Mg", "contact_structure": "hcp", "contact_space_group": "P6_3/mmc", "spin": "none, so any magnetic order is left out", "terminating_element": null, "segregated_element": null, "method": "Periodic cells of alternating semiconductor and contact, each with two interfaces and its own orientation of the contact, which takes the strain. The learned potential PET-MAD chose each cell's endings and arrangement. Our DFT code then relaxed all but the semiconductor's middle in r²SCAN (PAW, 480 eV). A barrier joins r²SCAN's Fermi level to the bulk's HSE06 band edges through the electrostatic potential in that middle, with spin–orbit coupling in the valence edge. It and the interface energy are means of the cell's two interfaces. The interface energy is against the bulk semiconductor and the strained contact, whose strain energy is the learned potential's, at the chemical potentials given, which are in the middle of any range that is left free, and against the pure element for any added atoms. That with no reservoir has each cell at the potentials that favour it least, of those that the two crystals allow. A relaxation has settled once its forces are under 0.12 eV/Å and the next step promises under 0.03 eV, or once they are under 0.35 eV/Å and two steps have gained under 0.03 eV.", "check_against_measurements": {"summary": "The calculated electron barriers were compared with 84 published values, for cleanly laid metals and a few silicides on 16 semiconductors, and their difference between two semiconductors under one contact was 0.42 eV off (root mean square), or 0.38 eV without two partly finished cases. Diamond, SiC, GaN and ZnO were then set aside, as their barriers had been 0.6 to 1.2 eV off in separate checks of changing the contact, and on the other eleven it was 0.30 eV off, against 0.58 eV for predicting none, with barriers that were 0.16 eV too low on average, and nearly 0.4 eV on ZnS, ZnTe and CdTe. The difference between two contacts on one III–V crystal was worse than predicting none, and so was that between two nitrides or other such compounds on Si or Ge. On Ge, counting a later comparison, six of the seven contacts that were calculated under 0.35 eV measure 0.49 to 0.60. The ordered alloys, InAs, GaSb, AlSb, AlP, BP, BAs, BeTe, CdSe, the polar faces of CdS, compound contacts on any of these but Si and Ge, hole barriers, interface energies and the effect of changing the face are unchecked.", "properties": {"electron barrier": {"bar": "missed, with an error in a change of 0.42 eV, against a bar of 0.40 and 1.50 for predicting no change, once two partly finished cases are counted", "least_change_taken_as_resolved": "0.45 eV"}}, "failed": {"a barrier's change between two contacts on one III–V crystal": "an error in a change of 0.22 eV, against a bar of 0.40 and 0.17 for predicting no change", "a barrier's change between two nitrides or other such compounds on Si or Ge": "an error in a change of 0.36 eV, against a bar of 0.40 and 0.26 for predicting no change"}}, "notes": ["every interface is clean and at 0 K; the search lets the outer 3 to 4 Å of each crystal mix, which for a reactive metal can take up most or all of the contact, as that may be only 11 Å thick", "the search is short and can miss the lowest arrangement, and the barriers have no image lowering or band bending", "the k-mesh is shifted to leave out the zone's centre, so states at a band's very edge aren't sampled; a negative barrier means that the Fermi level lies in the band, and its size is rough", "VASP supplied the band edges' small steps from the k-mesh to the true extrema, and the spin–orbit shift"], "caution": "Some of these results are doubtful; see the notes after them.", "electron_barrier_eV": 0.34, "hole_barrier_eV": 0.2, "hse06_band_gap_eV": 0.54, "interface_energy_J_per_m2": 0.06, "interface_energy_with_no_reservoir_J_per_m2": 0.15, "values_are": "means over the cells", "cells_without_a_result": 0, "barrier_standard_error_eV": 0.07, "barrier_standard_error_is": "from the 0.14 eV by which such a contact's cells usually scatter", "chemical_potentials_against_the_elements_eV": {"Ga": -0.23, "Sb": -0.23, "Mg": 0.0}, "cells": [{"contact_face": "(10-11)", "contact_strains_percent": [0.2, -4.8], "area_angstrom2": 106.4, "formula": "Ga40Mg70Sb48", "electron_barrier_eV": 0.29, "hole_barrier_eV": 0.25, "interface_energy_J_per_m2": -0.02, "rough_electron_barriers_at_the_semiconductors_upper_and_lower_faces_from_the_field_in_its_middle_eV": [0.39, 0.19], "depth_of_the_deepest_atom_whose_bonding_differs_from_the_bulks_angstrom": 4.4, "k_mesh": [4, 2, 1], "largest_force_eV_per_angstrom": 0.041, "relaxation_settled": true, "thickest_mixed_layer_angstrom": 3.5, "contact_atoms": 70, "contact_atoms_over_3.6_angstrom_from_the_semiconductors": 32, "structure_from_the_learned_potential": {"lattice_angstrom": [[4.336, 6.132, 0.0], [-13.008, 6.132, 0.0], [1.567, -4.887, 38.963]], "species": ["Mg", "Mg", "Mg", "Mg", "Mg", "Mg", "Mg", "Mg", "Mg", "Mg", "Mg", "Mg", "Sb", "Mg", "Mg", "Sb", "Mg", "Mg", "Sb", "Mg", "Mg", "Sb", "Mg", "Mg", "Mg", "Sb", "Ga", "Ga", "Sb", "Mg", "Sb", "Ga", "Ga", "Ga", "Sb", "Sb", "Sb", "Sb", "Ga", "Ga", "Ga", "Sb", "Sb", "Sb", "Sb", "Ga", "Ga", "Ga", "Ga", "Sb", "Sb", "Sb", "Sb", "Ga", "Ga", "Ga", "Ga", "Sb", "Sb", "Sb", "Sb", "Ga", "Ga", "Ga", "Ga", "Sb", "Sb", "Sb", "Sb", "Ga", "Ga", "Ga", "Ga", "Sb", "Sb", "Sb", "Sb", "Ga", "Ga", "Ga", "Ga", "Sb", "Sb", "Sb", "Sb", "Ga", "Ga", "Ga", "Ga", "Sb", "Ga", "Sb", "Sb", "Sb", "Ga", "Ga", "Ga", "Ga", "Ga", "Sb", "Ga", "Ga", "Sb", "Sb", "Sb", "Mg", "Mg", "Mg", "Sb", "Sb", "Mg", "Sb", "Mg", "Mg", "Mg", "Sb", "Mg", "Mg", "Mg", "Sb", "Mg", "Mg", "Mg", "Mg", "Mg", "Mg", "Mg", "Mg", "Mg", "Mg", "Mg", "Mg", "Mg", "Mg", "Mg", "Mg", "Mg", "Mg", "Mg", "Mg", "Mg", "Mg", "Mg", "Mg", "Mg", "Mg", "Mg", "Mg", "Mg", "Mg", "Mg", "Mg", "Mg", "Mg", "Mg", "Mg", "Mg", "Mg"], "cartesian_positions_angstrom": [[-1.15, 4.657, -15.493], [-1.785, 7.757, -15.358], [-7.736, 7.758, -15.137], [-8.578, 10.85, -15.061], [-6.873, 4.578, -15.008], [-0.618, 1.619, -14.982], [-4.77, 6.874, -14.906], [-10.653, 6.716, -14.798], [1.688, 3.567, -14.728], [-5.499, 9.946, -14.657], [0.997, 6.52, -14.634], [-3.891, 3.553, -14.51], [-2.556, 5.942, -13.261], [-8.512, 5.959, -12.679], [-0.449, 3.947, -12.606], [-6.366, 8.084, -12.446], [-3.333, 8.824, -12.446], [-7.266, 11.136, -12.263], [-2.372, 1.811, -12.185], [-5.322, 5.38, -12.198], [2.644, 5.052, -12.151], [-10.894, 8.004, -12.092], [-0.737, 7.22, -11.427], [-0.104, 1.129, -10.386], [-8.624, 7.853, -10.157], [-8.344, 4.904, -9.978], [-8.655, 10.71, -9.886], [-2.06, 9.097, -9.903], [-0.113, 4.783, -9.817], [-6.228, 9.496, -9.771], [-4.369, 4.667, -9.699], [-2.261, 3.146, -9.692], [2.175, 3.416, -9.616], [-8.649, 12.05, -7.759], [-6.479, 7.732, -7.614], [-10.878, 7.66, -7.632], [-2.229, 7.724, -7.602], [-2.114, 1.484, -7.592], [-8.618, 6.161, -7.56], [-4.363, 6.155, -7.535], [-0.049, 6.218, -7.53], [-8.672, 4.599, -5.42], [-4.336, 4.599, -5.42], [-8.672, 10.731, -5.42], [0.0, 4.599, -5.42], [-6.504, 9.198, -5.42], [-6.504, 3.066, -5.42], [-10.84, 9.198, -5.42], [-2.168, 3.066, -5.42], [-6.504, 7.665, -3.252], [-2.168, 7.665, -3.252], [-10.84, 7.665, -3.252], [-2.168, 1.533, -3.252], [-8.672, 6.132, -3.252], [-4.336, 6.132, -3.252], [0.0, 0.0, -3.252], [0.0, 6.132, -3.252], [-8.672, 4.599, -1.084], [-4.336, 4.599, -1.084], [-8.672, 10.731, -1.084], [0.0, 4.599, -1.084], [-6.504, 9.198, -1.084], [-6.504, 3.066, -1.084], [-10.84, 9.198, -1.084], [-2.168, 3.066, -1.084], [-6.504, 7.665, 1.084], [-2.168, 7.665, 1.084], [-10.84, 7.665, 1.084], [-2.168, 1.533, 1.084], [-8.672, 6.132, 1.084], [-4.336, 6.132, 1.084], [-13.008, 6.132, 1.084], [0.0, 6.132, 1.084], [-8.672, 4.599, 3.252], [-4.336, 4.599, 3.252], [-8.672, 10.731, 3.252], [0.0, 4.599, 3.252], [-6.504, 9.198, 3.252], [-6.504, 3.066, 3.252], [2.168, 3.066, 3.252], [-2.168, 3.066, 3.252], [-6.504, 7.665, 5.42], [-2.168, 7.665, 5.42], [-10.84, 7.665, 5.42], [-2.168, 1.533, 5.42], [-8.672, 6.132, 5.42], [-4.336, 6.132, 5.42], [-13.008, 6.132, 5.42], [0.0, 6.132, 5.42], [-8.638, 10.686, 7.519], [2.158, 3.083, 7.553], [0.006, 4.629, 7.594], [-4.37, 4.584, 7.614], [-8.684, 4.591, 7.619], [-2.194, 9.157, 7.627], [-2.154, 3.083, 7.616], [-6.491, 9.124, 7.631], [-0.007, 6.237, 9.716], [-8.677, 6.226, 9.747], [-10.857, 7.748, 9.761], [-4.348, 6.151, 9.777], [-8.638, 12.006, 9.812], [-2.216, 7.721, 9.855], [-2.037, 1.538, 9.82], [-6.518, 7.763, 9.932], [-10.132, 10.128, 11.365], [-7.067, 10.223, 11.345], [0.096, 2.127, 11.757], [-4.271, 4.528, 11.997], [0.394, 5.075, 12.124], [-6.807, 3.248, 12.114], [-8.928, 5.163, 12.279], [-3.057, 1.68, 12.599], [-1.898, 4.678, 13.656], [-7.876, 7.311, 13.822], [-8.685, 10.098, 13.939], [-11.209, 6.416, 14.022], [-4.976, 6.427, 14.13], [-5.665, 9.436, 14.267], [-2.23, 7.501, 14.35], [1.243, 3.296, 14.323], [-4.604, 3.445, 14.614], [-2.129, 2.41, 15.944], [2.768, 5.494, 16.141], [-8.795, 5.48, 16.304], [-9.508, 8.449, 16.324], [-3.025, 5.432, 16.484], [-3.715, 8.605, 16.529], [-6.566, 7.566, 16.735], [-7.29, 10.65, 16.731], [-0.743, 7.636, 16.88], [0.634, 1.458, 16.772], [-0.081, 4.552, 16.76], [-5.899, 4.646, 16.972], [-10.286, 6.609, 18.811], [2.014, 3.568, 18.784], [1.336, 6.626, 18.72], [-3.762, 3.547, 18.881], [-4.525, 6.652, 18.936], [-5.244, 9.697, 18.874], [-8.827, 11.814, 19.157], [-0.886, 2.693, 19.158], [-1.592, 5.763, 19.242], [-2.33, 8.817, 19.342], [-7.427, 5.736, 19.333], [-8.12, 8.762, 19.223], [-11.815, 7.792, 21.19], [0.486, 4.772, 21.285], [-0.244, 7.801, 21.335], [-5.325, 4.77, 21.44], [-6.102, 7.817, 21.404], [-6.763, 10.822, 21.23], [-1.698, 0.78, 21.548], [-2.397, 3.878, 21.73], [-3.105, 6.9, 21.779], [-8.213, 3.824, 21.789], [-8.98, 6.875, 21.756], [-9.681, 9.914, 21.758]]}, "structure_relaxed_in_r2scan": {"lattice_angstrom": [[4.336, 6.132, 0.0], [-13.008, 6.132, 0.0], [1.515, -4.935, 39.037]], "species": ["Mg", "Mg", "Mg", "Mg", "Mg", "Mg", "Mg", "Mg", "Mg", "Mg", "Mg", "Mg", "Sb", "Mg", "Mg", "Sb", "Mg", "Mg", "Sb", "Mg", "Mg", "Sb", "Mg", "Mg", "Mg", "Sb", "Ga", "Ga", "Sb", "Mg", "Sb", "Ga", "Ga", "Ga", "Sb", "Sb", "Sb", "Sb", "Ga", "Ga", "Ga", "Sb", "Sb", "Sb", "Sb", "Ga", "Ga", "Ga", "Ga", "Sb", "Sb", "Sb", "Sb", "Ga", "Ga", "Ga", "Ga", "Sb", "Sb", "Sb", "Sb", "Ga", "Ga", "Ga", "Ga", "Sb", "Sb", "Sb", "Sb", "Ga", "Ga", "Ga", "Ga", "Sb", "Sb", "Sb", "Sb", "Ga", "Ga", "Ga", "Ga", "Sb", "Sb", "Sb", "Sb", "Ga", "Ga", "Ga", "Ga", "Sb", "Ga", "Sb", "Sb", "Sb", "Ga", "Ga", "Ga", "Ga", "Ga", "Sb", "Ga", "Ga", "Sb", "Sb", "Sb", "Mg", "Mg", "Mg", "Sb", "Sb", "Mg", "Sb", "Mg", "Mg", "Mg", "Sb", "Mg", "Mg", "Mg", "Sb", "Mg", "Mg", "Mg", "Mg", "Mg", "Mg", "Mg", "Mg", "Mg", "Mg", "Mg", "Mg", "Mg", "Mg", "Mg", "Mg", "Mg", "Mg", "Mg", "Mg", "Mg", "Mg", "Mg", "Mg", "Mg", "Mg", "Mg", "Mg", "Mg", "Mg", "Mg", "Mg", "Mg", "Mg", "Mg", "Mg", "Mg", "Mg"], "cartesian_positions_angstrom": [[-1.131, 4.683, -15.509], [-1.773, 7.758, -15.363], [-7.728, 7.764, -15.148], [-8.575, 10.871, -15.102], [-6.862, 4.584, -15.043], [-0.598, 1.649, -15.076], [-4.744, 6.884, -14.92], [-10.656, 6.732, -14.82], [1.712, 3.568, -14.723], [-5.513, 9.966, -14.684], [1.045, 6.539, -14.68], [-3.842, 3.561, -14.606], [-2.536, 5.939, -13.246], [-8.514, 5.954, -12.677], [-0.424, 3.925, -12.616], [-6.349, 8.054, -12.446], [-3.306, 8.831, -12.473], [-7.273, 11.11, -12.285], [-2.393, 1.827, -12.13], [-5.303, 5.327, -12.242], [2.634, 5.066, -12.193], [-10.898, 7.951, -12.055], [-0.73, 7.196, -11.37], [-0.122, 1.086, -10.405], [-8.598, 7.853, -10.187], [-8.346, 4.89, -9.967], [-8.684, 10.68, -9.909], [-2.073, 9.107, -9.89], [-0.109, 4.767, -9.783], [-6.246, 9.496, -9.746], [-4.368, 4.673, -9.705], [-2.259, 3.149, -9.654], [2.164, 3.375, -9.606], [-8.651, 12.031, -7.768], [-6.477, 7.714, -7.595], [-10.892, 7.66, -7.61], [-2.236, 7.716, -7.593], [-2.114, 1.484, -7.571], [-8.629, 6.164, -7.561], [-4.364, 6.141, -7.534], [-0.054, 6.223, -7.516], [-8.672, 4.599, -5.42], [-4.336, 4.599, -5.42], [-8.672, 10.731, -5.42], [0.0, 4.599, -5.42], [-6.504, 9.198, -5.42], [-6.504, 3.066, -5.42], [-10.84, 9.198, -5.42], [-2.168, 3.066, -5.42], [-6.504, 7.665, -3.252], [-2.168, 7.665, -3.252], [-10.84, 7.665, -3.252], [-2.168, 1.533, -3.252], [-8.672, 6.132, -3.252], [-4.336, 6.132, -3.252], [0.0, 0.0, -3.252], [0.0, 6.132, -3.252], [-8.672, 4.599, -1.084], [-4.336, 4.599, -1.084], [-8.672, 10.731, -1.084], [0.0, 4.599, -1.084], [-6.504, 9.198, -1.084], [-6.504, 3.066, -1.084], [-10.84, 9.198, -1.084], [-2.168, 3.066, -1.084], [-6.504, 7.665, 1.084], [-2.168, 7.665, 1.084], [-10.84, 7.665, 1.084], [-2.168, 1.533, 1.084], [-8.672, 6.132, 1.084], [-4.336, 6.132, 1.084], [-13.008, 6.132, 1.084], [0.0, 6.132, 1.084], [-8.672, 4.599, 3.252], [-4.336, 4.599, 3.252], [-8.672, 10.731, 3.252], [0.0, 4.599, 3.252], [-6.504, 9.198, 3.252], [-6.504, 3.066, 3.252], [2.168, 3.066, 3.252], [-2.168, 3.066, 3.252], [-6.504, 7.665, 5.42], [-2.168, 7.665, 5.42], [-10.84, 7.665, 5.42], [-2.168, 1.533, 5.42], [-8.672, 6.132, 5.42], [-4.336, 6.132, 5.42], [-13.008, 6.132, 5.42], [0.0, 6.132, 5.42], [-8.645, 10.7, 7.511], [2.159, 3.081, 7.55], [0.007, 4.633, 7.59], [-4.364, 4.592, 7.612], [-8.683, 4.597, 7.614], [-2.191, 9.165, 7.613], [-2.152, 3.088, 7.604], [-6.498, 9.136, 7.614], [-0.01, 6.234, 9.721], [-8.667, 6.218, 9.746], [-10.847, 7.74, 9.759], [-4.349, 6.163, 9.768], [-8.645, 12.02, 9.815], [-2.214, 7.727, 9.832], [-2.043, 1.535, 9.786], [-6.515, 7.774, 9.91], [-10.148, 10.117, 11.364], [-7.066, 10.225, 11.351], [0.105, 2.097, 11.796], [-4.248, 4.555, 11.97], [0.418, 5.123, 12.13], [-6.77, 3.247, 12.096], [-8.908, 5.163, 12.27], [-2.99, 1.727, 12.619], [-1.867, 4.661, 13.669], [-7.879, 7.289, 13.868], [-8.702, 10.114, 13.918], [-11.223, 6.425, 13.991], [-4.948, 6.437, 14.141], [-5.681, 9.442, 14.259], [-2.19, 7.507, 14.342], [1.227, 3.297, 14.315], [-4.593, 3.465, 14.591], [-2.113, 2.403, 15.965], [2.774, 5.496, 16.163], [-8.785, 5.471, 16.286], [-9.487, 8.43, 16.325], [-3.031, 5.436, 16.493], [-3.705, 8.596, 16.518], [-6.556, 7.555, 16.728], [-7.279, 10.653, 16.734], [-0.702, 7.644, 16.869], [0.658, 1.462, 16.78], [-0.073, 4.551, 16.77], [-5.903, 4.661, 16.964], [-10.273, 6.592, 18.844], [2.017, 3.546, 18.786], [1.322, 6.614, 18.76], [-3.779, 3.547, 18.892], [-4.539, 6.659, 18.928], [-5.23, 9.697, 18.874], [-8.825, 11.813, 19.168], [-0.893, 2.684, 19.159], [-1.61, 5.766, 19.267], [-2.332, 8.807, 19.349], [-7.402, 5.737, 19.339], [-8.101, 8.757, 19.217], [-11.834, 7.764, 21.252], [0.481, 4.742, 21.349], [-0.27, 7.783, 21.396], [-5.342, 4.751, 21.488], [-6.102, 7.797, 21.411], [-6.77, 10.811, 21.27], [-1.718, 0.767, 21.585], [-2.416, 3.872, 21.774], [-3.142, 6.889, 21.793], [-8.23, 3.804, 21.817], [-8.981, 6.874, 21.752], [-9.681, 9.91, 21.73]]}}, {"contact_face": "(10-11)", "contact_strains_percent": [2.3, -6.8], "area_angstrom2": 106.4, "formula": "Ga49Mg72Sb54", "electron_barrier_eV": 0.36, "hole_barrier_eV": 0.18, "interface_energy_J_per_m2": 0.06, "k_mesh": [4, 2, 1], "largest_force_eV_per_angstrom": 0.071, "relaxation_settled": true, "thickest_mixed_layer_angstrom": 5.7, "contact_atoms": 72, "contact_atoms_over_3.6_angstrom_from_the_semiconductors": 29, "structure_from_the_learned_potential": {"lattice_angstrom": [[0.0, 6.132, 0.0], [-17.344, 0.0, 0.0], [-5.389, -0.521, 43.338]], "species": ["Mg", "Mg", "Mg", "Mg", "Sb", "Mg", "Mg", "Mg", "Mg", "Mg", "Mg", "Mg", "Ga", "Mg", "Ga", "Mg", "Mg", "Mg", "Mg", "Mg", "Sb", "Sb", "Mg", "Mg", "Sb", "Mg", "Mg", "Sb", "Mg", "Mg", "Mg", "Ga", "Ga", "Sb", "Sb", "Sb", "Ga", "Sb", "Ga", "Sb", "Ga", "Sb", "Sb", "Ga", "Ga", "Sb", "Ga", "Sb", "Ga", "Sb", "Ga", "Ga", "Ga", "Sb", "Sb", "Sb", "Sb", "Sb", "Sb", "Ga", "Ga", "Ga", "Ga", "Sb", "Sb", "Sb", "Sb", "Ga", "Ga", "Ga", "Ga", "Sb", "Sb", "Sb", "Sb", "Ga", "Ga", "Ga", "Ga", "Sb", "Sb", "Sb", "Sb", "Ga", "Ga", "Ga", "Ga", "Sb", "Sb", "Sb", "Sb", "Ga", "Ga", "Ga", "Ga", "Sb", "Sb", "Sb", "Sb", "Ga", "Ga", "Ga", "Ga", "Sb", "Ga", "Ga", "Ga", "Sb", "Sb", "Sb", "Ga", "Ga", "Sb", "Ga", "Ga", "Sb", "Ga", "Sb", "Sb", "Mg", "Sb", "Sb", "Sb", "Ga", "Ga", "Sb", "Ga", "Mg", "Mg", "Mg", "Mg", "Mg", "Mg", "Mg", "Sb", "Mg", "Mg", "Mg", "Mg", "Mg", "Mg", "Mg", "Mg", "Mg", "Mg", "Mg", "Mg", "Mg", "Mg", "Mg", "Mg", "Mg", "Mg", "Mg", "Mg", "Mg", "Mg", "Mg", "Mg", "Mg", "Mg", "Mg", "Mg", "Mg", "Mg", "Mg", "Mg", "Mg", "Mg", "Mg", "Mg", "Mg", "Mg", "Mg", "Mg"], "cartesian_positions_angstrom": [[-14.018, 5.426, -19.122], [-2.193, 4.838, -19.058], [-14.144, 2.254, -18.426], [-8.007, 0.186, -18.919], [-5.134, 5.348, -19.14], [-2.347, 1.788, -18.643], [-8.676, 3.253, -18.682], [-11.208, 1.002, -18.909], [-16.781, 3.585, -18.965], [-11.687, 4.006, -17.954], [-16.919, 6.594, -18.599], [-5.507, 2.277, -18.475], [-7.58, 1.713, -16.636], [-15.258, 5.036, -16.458], [-10.192, 2.211, -16.519], [-6.723, 4.621, -16.564], [-9.606, 5.608, -16.47], [-12.534, 0.676, -16.231], [-1.05, 4.154, -16.348], [-3.717, 5.535, -16.375], [-16.266, 2.15, -16.185], [-3.686, 2.501, -15.992], [-1.293, 0.951, -14.947], [-5.781, 0.785, -14.757], [-13.432, 5.001, -14.252], [-11.158, 3.459, -14.284], [-8.64, 1.798, -14.114], [-8.422, 4.734, -14.031], [-5.437, 3.883, -13.772], [-16.029, 3.785, -13.624], [-2.124, 4.286, -13.432], [-4.231, 5.923, -12.164], [-17.323, 5.924, -12.095], [-2.117, 1.553, -12.108], [-10.854, 1.637, -12.022], [-6.349, 1.587, -11.993], [-13.126, 0.184, -11.956], [-15.34, 1.634, -11.94], [-8.639, 0.072, -11.782], [-13.059, 4.634, -9.832], [-10.87, 3.105, -9.808], [-4.259, 4.629, -9.789], [-0.019, 4.621, -9.739], [-2.128, 3.016, -9.78], [-6.416, 3.111, -9.75], [-8.646, 4.588, -9.712], [-15.234, 3.052, -9.727], [-10.852, 1.557, -7.62], [-13.006, 6.114, -7.617], [-6.487, 1.533, -7.603], [-4.32, 6.126, -7.589], [-8.677, 6.159, -7.572], [-0.002, 6.144, -7.572], [-2.168, 1.528, -7.588], [-15.169, 1.528, -7.567], [-13.008, 4.599, -5.42], [-8.672, 4.599, -5.42], [-4.336, 4.599, -5.42], [0.0, 4.599, -5.42], [-10.84, 3.066, -5.42], [-6.504, 3.066, -5.42], [-2.168, 3.066, -5.42], [-15.176, 3.066, -5.42], [-10.84, 1.533, -3.252], [-6.504, 1.533, -3.252], [-2.168, 1.533, -3.252], [-15.176, 1.533, -3.252], [-8.672, 0.0, -3.252], [-4.336, 0.0, -3.252], [0.0, 0.0, -3.252], [-13.008, 0.0, -3.252], [-8.672, 4.599, -1.084], [-4.336, 4.599, -1.084], [0.0, 4.599, -1.084], [-13.008, 4.599, -1.084], [-6.504, 3.066, -1.084], [-2.168, 3.066, -1.084], [-15.176, 3.066, -1.084], [-10.84, 3.066, -1.084], [-6.504, 1.533, 1.084], [-2.168, 1.533, 1.084], [-15.176, 1.533, 1.084], [-10.84, 1.533, 1.084], [-4.336, 0.0, 1.084], [0.0, 0.0, 1.084], [-13.008, 0.0, 1.084], [-8.672, 0.0, 1.084], [-4.336, 4.599, 3.252], [0.0, 4.599, 3.252], [-13.008, 4.599, 3.252], [-8.672, 4.599, 3.252], [-2.168, 3.066, 3.252], [-15.176, 3.066, 3.252], [-10.84, 3.066, 3.252], [-6.504, 3.066, 3.252], [-2.168, 1.533, 5.42], [-15.176, 1.533, 5.42], [-10.84, 1.533, 5.42], [-6.504, 1.533, 5.42], [0.0, 0.0, 5.42], [-13.008, 0.0, 5.42], [-8.672, 0.0, 5.42], [-4.336, 0.0, 5.42], [0.003, 4.559, 7.556], [-15.144, 3.096, 7.56], [-6.524, 3.063, 7.593], [-2.191, 3.04, 7.59], [-8.689, 4.602, 7.602], [-12.997, 4.638, 7.616], [-4.357, 4.578, 7.594], [-10.853, 3.066, 7.611], [-17.31, 0.062, 9.616], [-2.18, 1.465, 9.716], [-8.686, 0.034, 9.751], [-13.027, 0.052, 9.793], [-15.179, 1.621, 9.757], [-4.365, 6.102, 9.768], [-6.512, 1.553, 9.791], [-10.85, 1.573, 9.836], [-2.059, 3.074, 11.888], [-13.011, 4.685, 12.028], [-17.24, 4.929, 11.956], [-8.703, 4.693, 11.995], [-6.616, 2.896, 12.108], [-15.239, 3.041, 12.037], [-4.407, 4.686, 12.076], [-10.879, 2.892, 12.183], [-7.789, 0.716, 13.866], [-16.22, 0.856, 13.725], [-2.086, 5.334, 13.971], [-13.456, 2.692, 14.238], [-4.705, 2.503, 14.212], [-10.62, 4.747, 14.33], [-13.462, 5.792, 14.676], [-1.629, 2.053, 14.617], [-7.671, 3.698, 14.632], [-10.633, 1.678, 14.682], [-16.394, 3.835, 14.567], [-5.104, 5.603, 14.684], [-9.107, 5.894, 16.792], [-3.308, 3.925, 16.65], [-14.953, 1.566, 16.658], [-3.294, 0.814, 16.83], [-14.963, 4.615, 17.125], [-9.115, 2.825, 17.098], [-6.28, 1.579, 16.68], [-12.066, 3.651, 16.891], [-0.353, 5.934, 16.55], [-12.071, 0.578, 17.201], [-0.355, 2.869, 17.176], [-6.336, 4.64, 17.184], [-16.39, 3.693, 19.796], [-16.41, 0.644, 19.216], [-4.632, 5.948, 19.395], [-10.661, 4.837, 19.499], [-4.84, 2.845, 19.247], [-10.516, 1.782, 19.563], [-1.805, 4.897, 19.079], [-1.931, 1.819, 19.571], [-7.575, 6.888, 19.332], [-13.652, 5.55, 19.731], [-7.801, 3.811, 19.71], [-13.57, 2.487, 19.351], [-17.936, 5.828, 21.71], [-17.908, 2.718, 22.37], [-6.367, 2.015, 21.955], [-11.956, 6.806, 21.945], [-6.061, 5.106, 21.884], [-12.392, 3.671, 22.012], [-3.444, 7.028, 22.153], [-3.309, 3.928, 21.651], [-9.373, 2.872, 22.193], [-15.005, 1.468, 21.926], [-8.952, 6.039, 21.917], [-15.29, 4.528, 22.47]]}, "structure_relaxed_in_r2scan": {"lattice_angstrom": [[0.0, 6.132, 0.0], [-17.344, 0.0, 0.0], [-5.391, -0.515, 43.329]], "species": ["Mg", "Mg", "Mg", "Mg", "Sb", "Mg", "Mg", "Mg", "Mg", "Mg", "Mg", "Mg", "Ga", "Mg", "Ga", "Mg", "Mg", "Mg", "Mg", "Mg", "Sb", "Sb", "Mg", "Mg", "Sb", "Mg", "Mg", "Sb", "Mg", "Mg", "Mg", "Ga", "Ga", "Sb", "Sb", "Sb", "Ga", "Sb", "Ga", "Sb", "Ga", "Sb", "Sb", "Ga", "Ga", "Sb", "Ga", "Sb", "Ga", "Sb", "Ga", "Ga", "Ga", "Sb", "Sb", "Sb", "Sb", "Sb", "Sb", "Ga", "Ga", "Ga", "Ga", "Sb", "Sb", "Sb", "Sb", "Ga", "Ga", "Ga", "Ga", "Sb", "Sb", "Sb", "Sb", "Ga", "Ga", "Ga", "Ga", "Sb", "Sb", "Sb", "Sb", "Ga", "Ga", "Ga", "Ga", "Sb", "Sb", "Sb", "Sb", "Ga", "Ga", "Ga", "Ga", "Sb", "Sb", "Sb", "Sb", "Ga", "Ga", "Ga", "Ga", "Sb", "Ga", "Ga", "Ga", "Sb", "Sb", "Sb", "Ga", "Ga", "Sb", "Ga", "Ga", "Sb", "Ga", "Sb", "Sb", "Mg", "Sb", "Sb", "Sb", "Ga", "Ga", "Sb", "Ga", "Mg", "Mg", "Mg", "Mg", "Mg", "Mg", "Mg", "Sb", "Mg", "Mg", "Mg", "Mg", "Mg", "Mg", "Mg", "Mg", "Mg", "Mg", "Mg", "Mg", "Mg", "Mg", "Mg", "Mg", "Mg", "Mg", "Mg", "Mg", "Mg", "Mg", "Mg", "Mg", "Mg", "Mg", "Mg", "Mg", "Mg", "Mg", "Mg", "Mg", "Mg", "Mg", "Mg", "Mg", "Mg", "Mg", "Mg", "Mg"], "cartesian_positions_angstrom": [[-14.044, 5.429, -19.099], [-2.226, 4.836, -19.049], [-14.174, 2.261, -18.352], [-8.056, 0.201, -18.926], [-5.152, 5.403, -19.184], [-2.461, 1.789, -18.598], [-8.697, 3.254, -18.643], [-11.209, 1.01, -18.891], [-16.773, 3.609, -18.925], [-11.639, 4.009, -17.991], [-16.967, 6.621, -18.542], [-5.556, 2.33, -18.473], [-7.617, 1.678, -16.633], [-15.298, 5.104, -16.438], [-10.186, 2.191, -16.532], [-6.698, 4.655, -16.581], [-9.589, 5.57, -16.455], [-12.5, 0.653, -16.199], [-1.081, 4.144, -16.354], [-3.732, 5.533, -16.35], [-16.269, 2.165, -16.164], [-3.682, 2.514, -15.966], [-1.316, 0.895, -15.016], [-5.773, 0.792, -14.794], [-13.443, 4.972, -14.246], [-11.14, 3.447, -14.299], [-8.652, 1.765, -14.118], [-8.392, 4.68, -14.01], [-5.422, 3.941, -13.816], [-16.03, 3.775, -13.607], [-2.151, 4.27, -13.464], [-4.208, 5.935, -12.156], [-17.296, 5.888, -12.103], [-2.082, 1.532, -12.104], [-10.856, 1.621, -12.023], [-6.316, 1.594, -12.011], [-13.129, 0.176, -11.961], [-15.343, 1.62, -11.922], [-8.621, 0.062, -11.802], [-13.057, 4.631, -9.837], [-10.864, 3.106, -9.811], [-4.232, 4.618, -9.788], [-0.008, 4.615, -9.727], [-2.104, 2.993, -9.775], [-6.396, 3.108, -9.753], [-8.634, 4.588, -9.72], [-15.228, 3.041, -9.716], [-10.849, 1.556, -7.622], [-13.002, 6.112, -7.62], [-6.478, 1.53, -7.604], [-4.31, 6.118, -7.592], [-8.67, 6.16, -7.575], [0.001, 6.139, -7.57], [-2.162, 1.52, -7.575], [-15.163, 1.522, -7.558], [-13.008, 4.599, -5.42], [-8.672, 4.599, -5.42], [-4.336, 4.599, -5.42], [0.0, 4.599, -5.42], [-10.84, 3.066, -5.42], [-6.504, 3.066, -5.42], [-2.168, 3.066, -5.42], [-15.176, 3.066, -5.42], [-10.84, 1.533, -3.252], [-6.504, 1.533, -3.252], [-2.168, 1.533, -3.252], [-15.176, 1.533, -3.252], [-8.672, 0.0, -3.252], [-4.336, 0.0, -3.252], [0.0, 0.0, -3.252], [-13.008, 0.0, -3.252], [-8.672, 4.599, -1.084], [-4.336, 4.599, -1.084], [0.0, 4.599, -1.084], [-13.008, 4.599, -1.084], [-6.504, 3.066, -1.084], [-2.168, 3.066, -1.084], [-15.176, 3.066, -1.084], [-10.84, 3.066, -1.084], [-6.504, 1.533, 1.084], [-2.168, 1.533, 1.084], [-15.176, 1.533, 1.084], [-10.84, 1.533, 1.084], [-4.336, 0.0, 1.084], [0.0, 0.0, 1.084], [-13.008, 0.0, 1.084], [-8.672, 0.0, 1.084], [-4.336, 4.599, 3.252], [0.0, 4.599, 3.252], [-13.008, 4.599, 3.252], [-8.672, 4.599, 3.252], [-2.168, 3.066, 3.252], [-15.176, 3.066, 3.252], [-10.84, 3.066, 3.252], [-6.504, 3.066, 3.252], [-2.168, 1.533, 5.42], [-15.176, 1.533, 5.42], [-10.84, 1.533, 5.42], [-6.504, 1.533, 5.42], [0.0, 0.0, 5.42], [-13.008, 0.0, 5.42], [-8.672, 0.0, 5.42], [-4.336, 0.0, 5.42], [0.001, 4.561, 7.554], [-15.144, 3.095, 7.558], [-6.515, 3.062, 7.592], [-2.193, 3.046, 7.588], [-8.68, 4.599, 7.59], [-12.999, 4.635, 7.606], [-4.354, 4.586, 7.586], [-10.851, 3.07, 7.606], [-17.315, 0.077, 9.598], [-2.183, 1.48, 9.713], [-8.688, 0.033, 9.73], [-13.027, 0.042, 9.784], [-15.176, 1.622, 9.75], [-4.362, 6.104, 9.756], [-6.509, 1.552, 9.784], [-10.85, 1.575, 9.82], [-2.034, 3.096, 11.897], [-12.996, 4.666, 12.017], [-17.213, 4.97, 11.952], [-8.701, 4.712, 11.985], [-6.617, 2.896, 12.105], [-15.257, 3.036, 12.044], [-4.412, 4.683, 12.06], [-10.861, 2.869, 12.172], [-7.784, 0.702, 13.894], [-16.211, 0.887, 13.73], [-2.051, 5.273, 14.059], [-13.46, 2.695, 14.239], [-4.678, 2.533, 14.216], [-10.607, 4.746, 14.332], [-13.452, 5.794, 14.66], [-1.598, 2.052, 14.633], [-7.643, 3.72, 14.623], [-10.629, 1.672, 14.688], [-16.412, 3.878, 14.575], [-5.068, 5.632, 14.674], [-9.108, 5.897, 16.81], [-3.313, 3.926, 16.659], [-14.951, 1.555, 16.646], [-3.253, 0.826, 16.818], [-14.943, 4.602, 17.165], [-9.064, 2.832, 17.107], [-6.252, 1.588, 16.689], [-12.04, 3.625, 16.884], [-0.329, 5.946, 16.497], [-12.096, 0.551, 17.231], [-0.356, 2.881, 17.17], [-6.343, 4.63, 17.201], [-16.377, 3.691, 19.834], [-16.416, 0.642, 19.185], [-4.618, 5.934, 19.394], [-10.694, 4.815, 19.476], [-4.879, 2.832, 19.262], [-10.481, 1.761, 19.546], [-1.771, 4.922, 19.042], [-1.936, 1.826, 19.609], [-7.531, 6.884, 19.309], [-13.69, 5.522, 19.817], [-7.808, 3.797, 19.735], [-13.555, 2.464, 19.334], [-17.968, 5.825, 21.685], [-17.926, 2.704, 22.4], [-6.401, 2.017, 21.989], [-11.91, 6.808, 21.983], [-6.043, 5.103, 21.871], [-12.412, 3.655, 22.06], [-3.479, 7.043, 22.192], [-3.303, 3.942, 21.616], [-9.431, 2.839, 22.253], [-15.017, 1.456, 21.932], [-8.949, 6.01, 21.893], [-15.365, 4.512, 22.55]]}}, {"contact_face": "(0001)", "contact_strains_percent": [4.9, -3.6], "area_angstrom2": 106.4, "formula": "Ga47Mg79Sb52", "electron_barrier_eV": 0.29, "hole_barrier_eV": 0.25, "interface_energy_J_per_m2": 0.1, "rough_electron_barriers_at_the_semiconductors_upper_and_lower_faces_from_the_field_in_its_middle_eV": [0.34, 0.23], "k_mesh": [4, 2, 1], "largest_force_eV_per_angstrom": 0.076, "relaxation_settled": true, "thickest_mixed_layer_angstrom": 3.2, "contact_atoms": 79, "contact_atoms_over_3.6_angstrom_from_the_semiconductors": 43, "structure_from_the_learned_potential": {"lattice_angstrom": [[0.0, 6.132, 0.0], [-17.344, 0.0, 0.0], [-4.784, 0.488, 44.006]], "species": ["Mg", "Mg", "Mg", "Mg", "Mg", "Mg", "Mg", "Mg", "Mg", "Mg", "Mg", "Mg", "Sb", "Mg", "Sb", "Mg", "Mg", "Mg", "Mg", "Sb", "Sb", "Mg", "Mg", "Sb", "Sb", "Ga", "Sb", "Ga", "Ga", "Ga", "Sb", "Ga", "Sb", "Ga", "Sb", "Sb", "Ga", "Sb", "Ga", "Sb", "Sb", "Ga", "Ga", "Sb", "Ga", "Ga", "Sb", "Sb", "Sb", "Sb", "Sb", "Ga", "Ga", "Ga", "Ga", "Sb", "Sb", "Sb", "Sb", "Ga", "Ga", "Ga", "Ga", "Sb", "Sb", "Sb", "Sb", "Ga", "Ga", "Ga", "Ga", "Sb", "Sb", "Sb", "Sb", "Ga", "Ga", "Ga", "Ga", "Sb", "Sb", "Sb", "Sb", "Ga", "Ga", "Ga", "Ga", "Sb", "Sb", "Sb", "Sb", "Ga", "Ga", "Ga", "Ga", "Sb", "Sb", "Ga", "Ga", "Ga", "Sb", "Ga", "Sb", "Ga", "Ga", "Sb", "Sb", "Sb", "Ga", "Ga", "Sb", "Mg", "Mg", "Mg", "Sb", "Sb", "Ga", "Mg", "Sb", "Mg", "Mg", "Mg", "Sb", "Mg", "Mg", "Mg", "Mg", "Mg", "Ga", "Ga", "Mg", "Mg", "Mg", "Mg", "Mg", "Mg", "Mg", "Mg", "Mg", "Mg", "Mg", "Mg", "Mg", "Mg", "Mg", "Mg", "Mg", "Mg", "Mg", "Mg", "Mg", "Mg", "Mg", "Mg", "Mg", "Mg", "Mg", "Mg", "Mg", "Mg", "Mg", "Mg", "Mg", "Mg", "Mg", "Mg", "Mg", "Mg", "Mg", "Mg", "Mg", "Mg", "Mg", "Mg", "Mg", "Mg", "Mg", "Mg"], "cartesian_positions_angstrom": [[-12.09, 1.204, -17.375], [-6.563, 1.626, -17.124], [-15.502, 3.214, -17.17], [-9.435, 3.012, -17.118], [-3.711, 3.196, -17.043], [-0.89, 4.779, -17.06], [-0.932, 1.721, -17.014], [-12.498, 4.322, -17.004], [-3.702, 0.2, -16.845], [-9.414, 0.004, -16.832], [-15.355, 0.116, -16.915], [-6.639, 4.633, -16.357], [-13.711, 2.019, -15.288], [-4.989, 1.949, -14.459], [-4.408, 4.868, -14.413], [-11.67, 6.042, -14.47], [-8.191, 1.834, -14.439], [-11.118, 3.043, -14.437], [-1.98, 3.374, -14.38], [-16.909, 4.994, -14.363], [-8.829, 4.793, -14.262], [-16.528, 1.888, -14.334], [-14.304, 4.133, -13.472], [-2.147, 1.62, -12.11], [-6.513, 1.57, -12.02], [-4.314, 6.126, -11.988], [-10.862, 1.546, -11.994], [-13.052, 6.043, -11.971], [-8.678, 6.107, -11.885], [-17.283, 0.104, -11.904], [-15.077, 1.691, -11.815], [-2.15, 3.035, -9.848], [-4.304, 4.596, -9.812], [-6.483, 3.074, -9.803], [-0.01, 4.623, -9.777], [-8.679, 4.557, -9.756], [-10.882, 3.059, -9.764], [-13.004, 4.642, -9.703], [-15.175, 3.125, -9.625], [-2.174, 1.554, -7.624], [-6.49, 1.534, -7.621], [-4.324, 6.122, -7.61], [-8.657, 6.123, -7.595], [-10.818, 1.535, -7.592], [-0.027, 6.135, -7.587], [-12.988, 0.032, -7.548], [-15.187, 1.517, -7.545], [-13.008, 4.599, -5.42], [-8.672, 4.599, -5.42], [-4.336, 4.599, -5.42], [0.0, 4.599, -5.42], [-10.84, 3.066, -5.42], [-6.504, 3.066, -5.42], [-2.168, 3.066, -5.42], [-15.176, 3.066, -5.42], [-10.84, 1.533, -3.252], [-6.504, 1.533, -3.252], [-2.168, 1.533, -3.252], [-15.176, 1.533, -3.252], [-8.672, 0.0, -3.252], [-4.336, 0.0, -3.252], [0.0, 0.0, -3.252], [-13.008, 0.0, -3.252], [-8.672, 4.599, -1.084], [-4.336, 4.599, -1.084], [0.0, 4.599, -1.084], [-13.008, 4.599, -1.084], [-6.504, 3.066, -1.084], [-2.168, 3.066, -1.084], [-15.176, 3.066, -1.084], [-10.84, 3.066, -1.084], [-6.504, 1.533, 1.084], [-2.168, 1.533, 1.084], [-15.176, 1.533, 1.084], [-10.84, 1.533, 1.084], [-4.336, 0.0, 1.084], [0.0, 0.0, 1.084], [-13.008, 0.0, 1.084], [-8.672, 0.0, 1.084], [-4.336, 4.599, 3.252], [0.0, 4.599, 3.252], [-13.008, 4.599, 3.252], [-8.672, 4.599, 3.252], [-2.168, 3.066, 3.252], [-15.176, 3.066, 3.252], [-10.84, 3.066, 3.252], [-6.504, 3.066, 3.252], [-2.168, 1.533, 5.42], [-15.176, 1.533, 5.42], [-10.84, 1.533, 5.42], [-6.504, 1.533, 5.42], [0.0, 0.0, 5.42], [-13.008, 0.0, 5.42], [-8.672, 0.0, 5.42], [-4.336, 0.0, 5.42], [-4.362, 4.6, 7.562], [-13.016, 4.57, 7.561], [-2.216, 3.062, 7.574], [-10.817, 3.098, 7.577], [-15.208, 3.072, 7.581], [-0.046, 4.616, 7.621], [-6.466, 3.011, 7.616], [-8.619, 4.595, 7.646], [-0.084, 0.202, 9.68], [-13.046, 6.108, 9.702], [-10.837, 1.516, 9.719], [-15.168, 1.578, 9.75], [-2.327, 1.665, 9.828], [-8.571, 6.143, 9.838], [-4.33, 5.859, 9.891], [-6.341, 1.611, 9.903], [-4.279, 3.291, 11.402], [-8.316, 2.339, 11.911], [-15.254, 3.084, 12.048], [-17.309, 5.089, 12.073], [-12.824, 4.843, 12.066], [-11.171, 2.667, 12.087], [-2.766, 5.921, 12.142], [-8.454, 5.403, 12.494], [-11.005, 0.324, 13.736], [-6.149, 0.631, 13.753], [-15.011, 5.557, 13.985], [-3.424, 1.951, 14.066], [-0.519, 0.822, 14.172], [-6.665, 3.722, 14.206], [-12.948, 2.76, 14.264], [-1.102, 3.847, 14.296], [-9.833, 3.45, 14.34], [-3.986, 4.825, 14.408], [-15.607, 2.334, 14.658], [-8.513, 0.417, 16.215], [-2.698, 0.385, 16.545], [-11.441, 5.026, 16.546], [-14.252, 0.734, 16.65], [-5.608, 2.015, 16.604], [-11.265, 1.949, 16.685], [-5.639, 5.109, 16.713], [-17.158, 5.228, 16.732], [-14.366, 3.796, 16.745], [-2.798, 3.528, 16.772], [-17.24, 2.168, 16.839], [-8.382, 3.495, 16.873], [-9.574, 2.048, 19.28], [-9.608, 5.134, 19.209], [-12.452, 3.558, 19.218], [-15.358, 2.133, 19.292], [-12.464, 0.488, 19.222], [-15.389, 5.213, 19.277], [-0.944, 3.652, 19.296], [-3.848, 2.032, 19.224], [-0.972, 0.565, 19.261], [-3.837, 5.128, 19.278], [-6.664, 3.604, 19.323], [-6.776, 0.544, 19.167], [-11.428, 2.078, 21.822], [-11.39, 5.153, 21.868], [-14.27, 3.642, 21.808], [-17.199, 2.0, 21.794], [-14.265, 0.548, 21.826], [-17.172, 5.072, 21.858], [-2.774, 3.59, 21.822], [-5.659, 2.095, 21.828], [-2.765, 0.529, 21.827], [-5.677, 5.181, 21.834], [-8.56, 3.636, 21.849], [-8.538, 0.551, 21.843], [-9.583, 2.148, 24.385], [-9.666, 5.235, 24.584], [-12.444, 3.669, 24.406], [-15.276, 2.124, 24.25], [-12.492, 0.577, 24.499], [-15.387, 5.191, 24.497], [-0.937, 3.419, 24.334], [-3.863, 2.023, 24.413], [-1.013, 0.344, 24.39], [-3.882, 5.113, 24.367], [-6.735, 3.672, 24.378], [-6.769, 0.611, 24.462]]}, "structure_relaxed_in_r2scan": {"lattice_angstrom": [[0.0, 6.132, 0.0], [-17.344, 0.0, 0.0], [-4.772, 0.523, 43.972]], "species": ["Mg", "Mg", "Mg", "Mg", "Mg", "Mg", "Mg", "Mg", "Mg", "Mg", "Mg", "Mg", "Sb", "Mg", "Sb", "Mg", "Mg", "Mg", "Mg", "Sb", "Sb", "Mg", "Mg", "Sb", "Sb", "Ga", "Sb", "Ga", "Ga", "Ga", "Sb", "Ga", "Sb", "Ga", "Sb", "Sb", "Ga", "Sb", "Ga", "Sb", "Sb", "Ga", "Ga", "Sb", "Ga", "Ga", "Sb", "Sb", "Sb", "Sb", "Sb", "Ga", "Ga", "Ga", "Ga", "Sb", "Sb", "Sb", "Sb", "Ga", "Ga", "Ga", "Ga", "Sb", "Sb", "Sb", "Sb", "Ga", "Ga", "Ga", "Ga", "Sb", "Sb", "Sb", "Sb", "Ga", "Ga", "Ga", "Ga", "Sb", "Sb", "Sb", "Sb", "Ga", "Ga", "Ga", "Ga", "Sb", "Sb", "Sb", "Sb", "Ga", "Ga", "Ga", "Ga", "Sb", "Sb", "Ga", "Ga", "Ga", "Sb", "Ga", "Sb", "Ga", "Ga", "Sb", "Sb", "Sb", "Ga", "Ga", "Sb", "Mg", "Mg", "Mg", "Sb", "Sb", "Ga", "Mg", "Sb", "Mg", "Mg", "Mg", "Sb", "Mg", "Mg", "Mg", "Mg", "Mg", "Ga", "Ga", "Mg", "Mg", "Mg", "Mg", "Mg", "Mg", "Mg", "Mg", "Mg", "Mg", "Mg", "Mg", "Mg", "Mg", "Mg", "Mg", "Mg", "Mg", "Mg", "Mg", "Mg", "Mg", "Mg", "Mg", "Mg", "Mg", "Mg", "Mg", "Mg", "Mg", "Mg", "Mg", "Mg", "Mg", "Mg", "Mg", "Mg", "Mg", "Mg", "Mg", "Mg", "Mg", "Mg", "Mg", "Mg", "Mg", "Mg", "Mg"], "cartesian_positions_angstrom": [[-12.097, 1.185, -17.353], [-6.558, 1.607, -17.117], [-15.54, 3.2, -17.161], [-9.429, 3.008, -17.087], [-3.71, 3.174, -17.024], [-0.909, 4.759, -17.039], [-0.944, 1.682, -16.984], [-12.508, 4.345, -16.999], [-3.714, 0.157, -16.814], [-9.426, -0.006, -16.79], [-15.375, 0.091, -16.86], [-6.64, 4.642, -16.373], [-13.682, 2.107, -15.321], [-4.963, 1.92, -14.471], [-4.439, 4.835, -14.376], [-11.686, 6.034, -14.506], [-8.208, 1.819, -14.457], [-11.105, 3.017, -14.421], [-1.972, 3.397, -14.385], [-16.883, 5.003, -14.34], [-8.844, 4.77, -14.243], [-16.51, 1.91, -14.356], [-14.304, 4.114, -13.424], [-2.148, 1.625, -12.112], [-6.51, 1.57, -12.03], [-4.31, 6.109, -11.987], [-10.853, 1.524, -11.967], [-13.045, 6.044, -11.991], [-8.664, 6.084, -11.886], [-17.294, 0.097, -11.913], [-15.088, 1.68, -11.811], [-2.154, 3.046, -9.846], [-4.305, 4.606, -9.793], [-6.481, 3.082, -9.813], [-0.008, 4.627, -9.777], [-8.679, 4.559, -9.744], [-10.88, 3.06, -9.758], [-13.002, 4.644, -9.718], [-15.171, 3.129, -9.626], [-2.174, 1.56, -7.622], [-6.49, 1.541, -7.626], [-4.325, 6.132, -7.603], [-8.657, 6.131, -7.593], [-10.822, 1.536, -7.587], [-0.025, 6.141, -7.589], [-12.991, 0.026, -7.556], [-15.184, 1.521, -7.546], [-13.008, 4.599, -5.42], [-8.672, 4.599, -5.42], [-4.336, 4.599, -5.42], [0.0, 4.599, -5.42], [-10.84, 3.066, -5.42], [-6.504, 3.066, -5.42], [-2.168, 3.066, -5.42], [-15.176, 3.066, -5.42], [-10.84, 1.533, -3.252], [-6.504, 1.533, -3.252], [-2.168, 1.533, -3.252], [-15.176, 1.533, -3.252], [-8.672, 0.0, -3.252], [-4.336, 0.0, -3.252], [0.0, 0.0, -3.252], [-13.008, 0.0, -3.252], [-8.672, 4.599, -1.084], [-4.336, 4.599, -1.084], [0.0, 4.599, -1.084], [-13.008, 4.599, -1.084], [-6.504, 3.066, -1.084], [-2.168, 3.066, -1.084], [-15.176, 3.066, -1.084], [-10.84, 3.066, -1.084], [-6.504, 1.533, 1.084], [-2.168, 1.533, 1.084], [-15.176, 1.533, 1.084], [-10.84, 1.533, 1.084], [-4.336, 0.0, 1.084], [0.0, 0.0, 1.084], [-13.008, 0.0, 1.084], [-8.672, 0.0, 1.084], [-4.336, 4.599, 3.252], [0.0, 4.599, 3.252], [-13.008, 4.599, 3.252], [-8.672, 4.599, 3.252], [-2.168, 3.066, 3.252], [-15.176, 3.066, 3.252], [-10.84, 3.066, 3.252], [-6.504, 3.066, 3.252], [-2.168, 1.533, 5.42], [-15.176, 1.533, 5.42], [-10.84, 1.533, 5.42], [-6.504, 1.533, 5.42], [0.0, 0.0, 5.42], [-13.008, 0.0, 5.42], [-8.672, 0.0, 5.42], [-4.336, 0.0, 5.42], [-4.364, 4.603, 7.555], [-13.024, 4.567, 7.558], [-2.224, 3.066, 7.57], [-10.819, 3.093, 7.585], [-15.209, 3.069, 7.589], [-0.051, 4.62, 7.628], [-6.476, 3.02, 7.612], [-8.625, 4.611, 7.656], [-0.094, 0.226, 9.68], [-13.051, 6.086, 9.713], [-10.874, 1.503, 9.715], [-15.17, 1.573, 9.757], [-2.35, 1.692, 9.838], [-8.596, 6.165, 9.871], [-4.324, 5.871, 9.887], [-6.339, 1.623, 9.88], [-4.369, 3.343, 11.484], [-8.264, 2.363, 11.971], [-15.265, 3.065, 12.081], [-17.292, 5.088, 12.064], [-12.807, 4.8, 12.072], [-11.089, 2.654, 12.09], [-2.746, 5.91, 12.129], [-8.433, 5.499, 12.548], [-11.009, 0.355, 13.704], [-6.147, 0.692, 13.772], [-14.968, 5.576, 13.976], [-3.432, 1.893, 14.092], [-0.484, 0.809, 14.174], [-6.614, 3.753, 14.181], [-12.955, 2.718, 14.224], [-1.111, 3.813, 14.256], [-9.814, 3.496, 14.3], [-3.931, 4.865, 14.382], [-15.584, 2.293, 14.671], [-8.521, 0.427, 16.178], [-2.685, 0.391, 16.568], [-11.487, 5.027, 16.542], [-14.286, 0.706, 16.663], [-5.615, 2.027, 16.641], [-11.264, 1.958, 16.667], [-5.645, 5.125, 16.705], [-17.145, 5.202, 16.715], [-14.396, 3.764, 16.723], [-2.808, 3.524, 16.748], [-17.229, 2.148, 16.822], [-8.388, 3.494, 16.858], [-9.56, 2.032, 19.252], [-9.61, 5.132, 19.205], [-12.453, 3.551, 19.198], [-15.341, 2.117, 19.28], [-12.447, 0.488, 19.224], [-15.384, 5.192, 19.246], [-0.928, 3.64, 19.288], [-3.835, 2.029, 19.215], [-0.952, 0.554, 19.268], [-3.828, 5.122, 19.298], [-6.651, 3.603, 19.306], [-6.772, 0.537, 19.193], [-11.444, 2.07, 21.81], [-11.404, 5.144, 21.871], [-14.278, 3.618, 21.81], [-17.2, 2.013, 21.8], [-14.265, 0.526, 21.83], [-17.193, 5.085, 21.831], [-2.78, 3.592, 21.795], [-5.666, 2.096, 21.809], [-2.776, 0.53, 21.824], [-5.699, 5.185, 21.833], [-8.57, 3.626, 21.816], [-8.56, 0.546, 21.833], [-9.557, 2.135, 24.354], [-9.653, 5.219, 24.575], [-12.427, 3.655, 24.376], [-15.244, 2.088, 24.249], [-12.467, 0.553, 24.494], [-15.374, 5.156, 24.468], [-0.926, 3.43, 24.319], [-3.861, 2.032, 24.382], [-1.019, 0.357, 24.387], [-3.896, 5.126, 24.365], [-6.714, 3.667, 24.36], [-6.76, 0.621, 24.463]]}}, {"contact_face": "(10-11)", "contact_strains_percent": [2.3, -6.8], "area_angstrom2": 106.4, "formula": "Ga51Mg71Sb53", "electron_barrier_eV": 0.4, "hole_barrier_eV": 0.14, "interface_energy_J_per_m2": 0.1, "k_mesh": [4, 2, 1], "largest_force_eV_per_angstrom": 0.065, "relaxation_settled": true, "thickest_mixed_layer_angstrom": 3.5, "contact_atoms": 71, "contact_atoms_over_3.6_angstrom_from_the_semiconductors": 32, "structure_from_the_learned_potential": {"lattice_angstrom": [[0.0, 6.132, 0.0], [-17.344, 0.0, 0.0], [2.926, -1.707, 43.333]], "species": ["Mg", "Mg", "Mg", "Mg", "Mg", "Mg", "Mg", "Mg", "Mg", "Mg", "Mg", "Mg", "Ga", "Ga", "Mg", "Mg", "Mg", "Sb", "Mg", "Mg", "Mg", "Mg", "Mg", "Mg", "Sb", "Mg", "Sb", "Mg", "Sb", "Ga", "Sb", "Ga", "Sb", "Ga", "Sb", "Sb", "Ga", "Ga", "Ga", "Sb", "Sb", "Sb", "Ga", "Ga", "Sb", "Sb", "Ga", "Ga", "Ga", "Ga", "Sb", "Ga", "Sb", "Sb", "Sb", "Ga", "Sb", "Sb", "Sb", "Sb", "Ga", "Ga", "Ga", "Ga", "Sb", "Sb", "Sb", "Sb", "Ga", "Ga", "Ga", "Ga", "Sb", "Sb", "Sb", "Sb", "Ga", "Ga", "Ga", "Ga", "Sb", "Sb", "Sb", "Sb", "Ga", "Ga", "Ga", "Ga", "Sb", "Sb", "Sb", "Sb", "Ga", "Ga", "Ga", "Ga", "Sb", "Sb", "Sb", "Sb", "Ga", "Ga", "Ga", "Ga", "Sb", "Ga", "Sb", "Sb", "Ga", "Sb", "Ga", "Ga", "Ga", "Ga", "Ga", "Sb", "Sb", "Sb", "Sb", "Ga", "Mg", "Sb", "Sb", "Sb", "Ga", "Mg", "Mg", "Mg", "Mg", "Sb", "Mg", "Mg", "Mg", "Mg", "Mg", "Mg", "Mg", "Ga", "Ga", "Mg", "Mg", "Mg", "Mg", "Mg", "Mg", "Mg", "Mg", "Mg", "Mg", "Mg", "Mg", "Mg", "Mg", "Mg", "Mg", "Mg", "Mg", "Mg", "Mg", "Mg", "Mg", "Mg", "Mg", "Mg", "Mg", "Mg", "Mg", "Mg", "Mg", "Mg", "Mg", "Mg", "Mg", "Mg", "Mg"], "cartesian_positions_angstrom": [[-9.598, 2.208, -19.361], [-0.729, 5.16, -19.285], [-15.358, 0.351, -19.248], [-6.677, 3.282, -18.985], [-0.499, 2.122, -19.25], [-3.605, 3.889, -18.973], [-14.898, 3.49, -19.171], [-12.481, 1.287, -19.016], [-6.089, 0.171, -18.87], [-3.212, 0.823, -18.963], [-8.997, 5.375, -18.826], [-11.861, 4.398, -18.831], [-2.095, 2.301, -16.938], [-14.843, 1.941, -16.956], [-16.943, 3.707, -16.842], [-13.926, 5.527, -16.69], [-9.59, 3.307, -16.623], [-7.162, 1.803, -16.466], [-2.368, 5.195, -16.435], [-17.142, 0.664, -16.516], [-6.795, 5.011, -16.229], [-12.459, 2.7, -16.258], [-10.613, 0.171, -15.948], [-4.437, 1.328, -15.952], [-4.442, 4.856, -14.348], [-15.083, 3.185, -14.352], [-0.024, 4.981, -14.331], [-2.114, 3.071, -14.265], [-12.69, 4.847, -14.198], [-10.756, 2.838, -14.11], [-8.773, 4.697, -14.078], [-6.554, 3.101, -14.057], [-15.159, 1.603, -12.034], [-4.312, 6.129, -11.97], [-2.173, 1.545, -11.97], [-6.483, 1.549, -11.907], [-17.316, 0.078, -11.914], [-8.688, 0.055, -11.852], [-13.039, 0.041, -11.878], [-10.856, 1.556, -11.818], [-4.325, 4.59, -9.79], [0.011, 4.569, -9.81], [-2.165, 3.034, -9.785], [-15.172, 3.019, -9.797], [-13.028, 4.596, -9.746], [-8.648, 4.614, -9.719], [-6.49, 3.076, -9.731], [-10.836, 3.125, -9.693], [0.001, 6.104, -7.62], [-4.316, 6.124, -7.604], [-2.156, 1.531, -7.593], [-13.026, 6.139, -7.583], [-15.19, 1.532, -7.593], [-6.486, 1.53, -7.582], [-10.845, 1.532, -7.576], [-8.664, 6.155, -7.564], [-13.008, 4.599, -5.42], [-8.672, 4.599, -5.42], [-4.336, 4.599, -5.42], [0.0, 4.599, -5.42], [-10.84, 3.066, -5.42], [-6.504, 3.066, -5.42], [-2.168, 3.066, -5.42], [-15.176, 3.066, -5.42], [-10.84, 1.533, -3.252], [-6.504, 1.533, -3.252], [-2.168, 1.533, -3.252], [-15.176, 1.533, -3.252], [-8.672, 0.0, -3.252], [-4.336, 0.0, -3.252], [0.0, 0.0, -3.252], [-13.008, 0.0, -3.252], [-8.672, 4.599, -1.084], [-4.336, 4.599, -1.084], [0.0, 4.599, -1.084], [-13.008, 4.599, -1.084], [-6.504, 3.066, -1.084], [-2.168, 3.066, -1.084], [-15.176, 3.066, -1.084], [-10.84, 3.066, -1.084], [-6.504, 1.533, 1.084], [-2.168, 1.533, 1.084], [-15.176, 1.533, 1.084], [-10.84, 1.533, 1.084], [-4.336, 0.0, 1.084], [0.0, 0.0, 1.084], [-13.008, 0.0, 1.084], [-8.672, 0.0, 1.084], [-4.336, 4.599, 3.252], [0.0, 4.599, 3.252], [-13.008, 4.599, 3.252], [-8.672, 4.599, 3.252], [-2.168, 3.066, 3.252], [-15.176, 3.066, 3.252], [-10.84, 3.066, 3.252], [-6.504, 3.066, 3.252], [-2.168, 1.533, 5.42], [-15.176, 1.533, 5.42], [-10.84, 1.533, 5.42], [-6.504, 1.533, 5.42], [0.0, 0.0, 5.42], [-13.008, 0.0, 5.42], [-8.672, 0.0, 5.42], [-4.336, 0.0, 5.42], [-8.69, 4.582, 7.567], [-10.893, 3.093, 7.564], [-4.345, 4.588, 7.582], [-13.031, 4.632, 7.578], [-2.144, 3.103, 7.576], [-17.301, 4.584, 7.597], [-6.516, 3.038, 7.632], [-15.123, 3.006, 7.642], [-8.74, 0.112, 9.621], [-4.335, 0.084, 9.671], [-17.287, 0.049, 9.725], [-2.145, 1.593, 9.763], [-11.016, 1.583, 9.769], [-6.525, 1.589, 9.869], [-15.058, 1.482, 9.881], [-13.013, 5.876, 9.954], [-11.811, 3.963, 11.323], [-8.907, 4.715, 11.882], [-4.175, 4.913, 12.006], [-17.344, 4.713, 12.009], [-2.195, 2.941, 12.107], [-6.444, 3.217, 12.195], [-9.414, 1.714, 12.209], [-15.347, 2.666, 12.413], [-1.84, 0.266, 13.507], [-13.284, 4.037, 13.95], [-12.63, 0.906, 14.127], [-4.809, 0.443, 14.306], [-15.841, 5.921, 14.153], [-7.723, 5.794, 14.261], [-10.458, 4.423, 14.244], [-0.613, 2.967, 14.379], [-3.96, 3.399, 14.479], [-6.852, 2.423, 14.818], [-9.908, 1.559, 14.893], [-14.841, 2.249, 15.857], [-2.812, 5.719, 16.553], [-5.81, 4.703, 16.646], [-0.05, 0.948, 16.624], [-8.751, 3.724, 16.631], [-11.816, 2.898, 16.531], [-14.065, 5.311, 16.678], [-10.999, 6.006, 16.875], [-8.105, 0.751, 17.016], [-5.252, 1.684, 17.055], [-2.451, 2.722, 16.966], [-17.037, 4.152, 16.901], [-12.892, 1.145, 18.883], [-9.992, 2.087, 19.089], [-15.719, 0.075, 19.074], [-1.241, 5.227, 19.249], [-4.083, 4.031, 19.213], [-7.039, 3.048, 19.202], [-12.328, 4.25, 19.21], [-9.385, 5.161, 19.416], [-15.21, 3.158, 19.064], [-0.775, 2.198, 19.399], [-3.597, 0.998, 19.499], [-6.478, -0.011, 19.519], [-13.993, 5.366, 21.469], [-11.192, 0.339, 21.526], [-16.804, 4.298, 21.574], [-2.358, 3.267, 21.791], [-5.343, 2.259, 21.718], [-8.357, 1.355, 21.634], [-13.652, 2.332, 21.622], [-10.726, 3.459, 21.862], [-16.538, 1.273, 21.755], [-2.004, 0.242, 22.078], [-4.826, 5.315, 21.985], [-7.788, 4.409, 21.992]]}, "structure_relaxed_in_r2scan": {"lattice_angstrom": [[0.0, 6.132, 0.0], [-17.344, 0.0, 0.0], [2.962, -1.674, 43.272]], "species": ["Mg", "Mg", "Mg", "Mg", "Mg", "Mg", "Mg", "Mg", "Mg", "Mg", "Mg", "Mg", "Ga", "Ga", "Mg", "Mg", "Mg", "Sb", "Mg", "Mg", "Mg", "Mg", "Mg", "Mg", "Sb", "Mg", "Sb", "Mg", "Sb", "Ga", "Sb", "Ga", "Sb", "Ga", "Sb", "Sb", "Ga", "Ga", "Ga", "Sb", "Sb", "Sb", "Ga", "Ga", "Sb", "Sb", "Ga", "Ga", "Ga", "Ga", "Sb", "Ga", "Sb", "Sb", "Sb", "Ga", "Sb", "Sb", "Sb", "Sb", "Ga", "Ga", "Ga", "Ga", "Sb", "Sb", "Sb", "Sb", "Ga", "Ga", "Ga", "Ga", "Sb", "Sb", "Sb", "Sb", "Ga", "Ga", "Ga", "Ga", "Sb", "Sb", "Sb", "Sb", "Ga", "Ga", "Ga", "Ga", "Sb", "Sb", "Sb", "Sb", "Ga", "Ga", "Ga", "Ga", "Sb", "Sb", "Sb", "Sb", "Ga", "Ga", "Ga", "Ga", "Sb", "Ga", "Sb", "Sb", "Ga", "Sb", "Ga", "Ga", "Ga", "Ga", "Ga", "Sb", "Sb", "Sb", "Sb", "Ga", "Mg", "Sb", "Sb", "Sb", "Ga", "Mg", "Mg", "Mg", "Mg", "Sb", "Mg", "Mg", "Mg", "Mg", "Mg", "Mg", "Mg", "Ga", "Ga", "Mg", "Mg", "Mg", "Mg", "Mg", "Mg", "Mg", "Mg", "Mg", "Mg", "Mg", "Mg", "Mg", "Mg", "Mg", "Mg", "Mg", "Mg", "Mg", "Mg", "Mg", "Mg", "Mg", "Mg", "Mg", "Mg", "Mg", "Mg", "Mg", "Mg", "Mg", "Mg", "Mg", "Mg", "Mg", "Mg"], "cartesian_positions_angstrom": [[-9.609, 2.154, -19.321], [-0.739, 5.128, -19.248], [-15.383, 0.33, -19.219], [-6.702, 3.261, -18.926], [-0.462, 2.105, -19.213], [-3.594, 3.851, -18.946], [-14.854, 3.492, -19.134], [-12.532, 1.286, -19.005], [-6.05, 0.158, -18.826], [-3.17, 0.789, -18.943], [-8.932, 5.365, -18.784], [-11.824, 4.399, -18.785], [-2.087, 2.346, -16.97], [-14.838, 1.916, -16.969], [-16.934, 3.711, -16.835], [-13.889, 5.532, -16.706], [-9.569, 3.309, -16.611], [-7.158, 1.773, -16.417], [-2.366, 5.178, -16.444], [-17.164, 0.667, -16.516], [-6.836, 5.005, -16.233], [-12.456, 2.719, -16.284], [-10.615, 0.172, -16.018], [-4.408, 1.309, -16.023], [-4.446, 4.872, -14.35], [-15.076, 3.178, -14.374], [-0.038, 4.98, -14.317], [-2.119, 3.048, -14.297], [-12.674, 4.864, -14.205], [-10.771, 2.829, -14.13], [-8.789, 4.684, -14.05], [-6.548, 3.112, -14.06], [-15.164, 1.605, -12.029], [-4.326, 6.144, -11.972], [-2.176, 1.55, -11.966], [-6.494, 1.562, -11.905], [-17.322, 0.082, -11.909], [-8.699, 0.064, -11.845], [-13.051, 0.025, -11.874], [-10.877, 1.552, -11.834], [-4.328, 4.604, -9.794], [0.007, 4.58, -9.807], [-2.169, 3.044, -9.787], [-15.178, 3.026, -9.795], [-13.036, 4.597, -9.74], [-8.657, 4.62, -9.719], [-6.494, 3.09, -9.73], [-10.842, 3.125, -9.708], [-0.002, 6.11, -7.616], [-4.321, 6.129, -7.604], [-2.16, 1.537, -7.597], [-13.026, 6.141, -7.582], [-15.19, 1.535, -7.596], [-6.492, 1.533, -7.584], [-10.848, 1.537, -7.582], [-8.67, 6.157, -7.563], [-13.008, 4.599, -5.42], [-8.672, 4.599, -5.42], [-4.336, 4.599, -5.42], [0.0, 4.599, -5.42], [-10.84, 3.066, -5.42], [-6.504, 3.066, -5.42], [-2.168, 3.066, -5.42], [-15.176, 3.066, -5.42], [-10.84, 1.533, -3.252], [-6.504, 1.533, -3.252], [-2.168, 1.533, -3.252], [-15.176, 1.533, -3.252], [-8.672, 0.0, -3.252], [-4.336, 0.0, -3.252], [0.0, 0.0, -3.252], [-13.008, 0.0, -3.252], [-8.672, 4.599, -1.084], [-4.336, 4.599, -1.084], [0.0, 4.599, -1.084], [-13.008, 4.599, -1.084], [-6.504, 3.066, -1.084], [-2.168, 3.066, -1.084], [-15.176, 3.066, -1.084], [-10.84, 3.066, -1.084], [-6.504, 1.533, 1.084], [-2.168, 1.533, 1.084], [-15.176, 1.533, 1.084], [-10.84, 1.533, 1.084], [-4.336, 0.0, 1.084], [0.0, 0.0, 1.084], [-13.008, 0.0, 1.084], [-8.672, 0.0, 1.084], [-4.336, 4.599, 3.252], [0.0, 4.599, 3.252], [-13.008, 4.599, 3.252], [-8.672, 4.599, 3.252], [-2.168, 3.066, 3.252], [-15.176, 3.066, 3.252], [-10.84, 3.066, 3.252], [-6.504, 3.066, 3.252], [-2.168, 1.533, 5.42], [-15.176, 1.533, 5.42], [-10.84, 1.533, 5.42], [-6.504, 1.533, 5.42], [0.0, 0.0, 5.42], [-13.008, 0.0, 5.42], [-8.672, 0.0, 5.42], [-4.336, 0.0, 5.42], [-8.694, 4.597, 7.577], [-10.892, 3.099, 7.564], [-4.344, 4.587, 7.581], [-13.036, 4.629, 7.573], [-2.137, 3.106, 7.573], [-17.295, 4.589, 7.602], [-6.521, 3.045, 7.636], [-15.127, 3.0, 7.649], [-8.743, 0.124, 9.64], [-4.333, 0.08, 9.666], [-17.282, 0.047, 9.737], [-2.141, 1.588, 9.755], [-11.031, 1.584, 9.763], [-6.52, 1.59, 9.878], [-15.049, 1.479, 9.883], [-13.014, 5.868, 9.954], [-11.819, 3.956, 11.333], [-8.919, 4.686, 11.869], [-4.152, 4.898, 11.998], [-17.337, 4.676, 12.02], [-2.202, 2.913, 12.105], [-6.443, 3.219, 12.226], [-9.408, 1.713, 12.194], [-15.282, 2.669, 12.432], [-1.829, 0.228, 13.535], [-13.257, 4.079, 13.999], [-12.6, 0.934, 14.119], [-4.833, 0.455, 14.296], [-15.794, 6.001, 14.082], [-7.743, 5.737, 14.287], [-10.451, 4.41, 14.235], [-0.617, 2.927, 14.354], [-3.988, 3.413, 14.496], [-6.967, 2.399, 14.843], [-9.844, 1.602, 14.867], [-14.79, 2.237, 15.84], [-2.855, 5.713, 16.548], [-5.859, 4.728, 16.653], [-0.045, 0.952, 16.63], [-8.767, 3.745, 16.64], [-11.81, 2.888, 16.484], [-14.08, 5.33, 16.64], [-10.988, 6.018, 16.824], [-8.116, 0.748, 17.004], [-5.282, 1.713, 17.047], [-2.446, 2.723, 16.978], [-17.035, 4.153, 16.874], [-12.909, 1.131, 18.859], [-10.008, 2.06, 19.079], [-15.737, 0.057, 19.081], [-1.262, 5.208, 19.212], [-4.116, 4.03, 19.177], [-7.054, 3.066, 19.22], [-12.316, 4.23, 19.184], [-9.376, 5.167, 19.39], [-15.202, 3.14, 19.037], [-0.762, 2.154, 19.398], [-3.601, 0.995, 19.485], [-6.475, 0.003, 19.511], [-13.994, 5.343, 21.443], [-11.205, 0.334, 21.49], [-16.794, 4.273, 21.536], [-2.384, 3.264, 21.743], [-5.348, 2.257, 21.712], [-8.356, 1.359, 21.644], [-13.618, 2.309, 21.598], [-10.693, 3.47, 21.854], [-16.501, 1.246, 21.741], [-1.971, 0.24, 22.062], [-4.797, 5.315, 21.957], [-7.744, 4.42, 21.955]]}}], "notes_on_the_results": {"notes": ["in cells 1, 2 and 3 the two interfaces together are rich in the semiconductor's anions, as the search could choose among a face's endings and add atoms; a real contact with fewer to draw on could have another barrier", "at electron barriers under 0.20 eV the Fermi level is inside r²SCAN's own conduction band, whose electrons may hold the barrier up", "in all of its cells the two crystals have mixed, so the interface isn't abrupt: the barrier there is that of the mixed layer found, and not of the contact's own crystal and face, and the interface energy includes the heat of that reaction, as far as this thin cell and short search let it go", "the search could add or remove atoms at the chemical potentials given, as if from a reservoir, and the interface energy includes what that gained; had the two crystals been their only source, with pure elements left over, the same cells would give 0.15 J/m², or less if those elements reacted in turn", "the calculated gap is 0.2 to 0.4 eV narrower than the measured one"]}, "run_times": ["structure search with the learned potential PET-MAD, 4 runs (158 to 178 atoms): 745 to 997 s each on 16 vCPUs (AMD EPYC).", "r²SCAN relaxation in our DFT code, 4 runs (158 to 178 atoms): 251 to 398 s each on 16 vCPUs (AMD EPYC).", "r²SCAN single point in our DFT code (158 atoms): 1,736 s on 16 vCPUs (AMD EPYC).", "r²SCAN single point in our DFT code, 3 runs (175 to 178 atoms): 98 to 182 s each on 60 vCPUs (AMD EPYC, Intel Xeon)."]}